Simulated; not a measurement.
{"formula": "Ni2In9", "space_group": "P2/m", "property": "plasma frequency and Fermi velocity", "method": {"name": "r²SCAN", "program": "The DFT code and BoltzTraP2 26.3.1", "known_error": "In our tests on 28 metals, its plasma frequencies missed the measured ones by 13% in the median and were mostly too high, most of all in the magnets Fe and FeSn, at 1.7 and 2.6 times the measured."}, "notes": ["BoltzTraP2 interpolated the bands from 4681 irreducible k-points. The sums over the Fermi surface are at 300 K, without spin–orbit coupling. The plasma frequency is Drude's, unscreened. All electrons are taken to have one mean free path λ, which isn't calculated. Correlations that make electrons heavier are left out."], "caution": "The crystal's structure or ground state is in some doubt; see the notes after the results.", "structure": {"cell": {"a": 9.384, "b": 3.128, "c": 9.112, "beta": 110.1}, "sites": [["Ni", "2m", 0.4839, 0, 0.3455], ["In", "1a", 0, 0, 0], ["In", "2m", 0.0144, 0, 0.3402], ["In", "2m", 0.3275, 0, 0.8097], ["In", "2n", 0.3268, 0.5, 0.1107], ["In", "2n", 0.3137, 0.5, 0.4589]], "relaxed_in": "r²SCAN", "starting_structure": "a calculated one from the Alexandria database"}, "values": {"plasma_frequency_eV": 5.41, "rms_fermi_velocity_1e5_m_per_s": 8.03, "resistivity_times_mean_free_path_1e-16_ohm_m2": 14.3, "lowest_plasma_frequency_eV": 4.97, "highest_plasma_frequency_eV": 6.07, "resistivity_times_mean_free_path_along_best_axis_1e-16_ohm_m2": 11.2, "resistivity_times_mean_free_path_along_worst_axis_1e-16_ohm_m2": 17.3}, "ground_state": {"method": "r²SCAN", "program": "dft", "energy_above_hull_meV_per_atom": 78, "magnetic_order": "none"}, "notes_on_the_results": {"notes": ["The plasma frequency is 6.07 eV along b, 5.12 normal to the ab plane and 4.97 along a, with a root mean square of 5.41. On their own k-mesh, these sums have 0.40 states per eV and atom at the Fermi level.", "The resistivity times λ is 11.2 × 10⁻¹⁶ Ω m² along b, 15.9 at 3° from c and 17.3 at 3° from the normal to the bc plane, with a harmonic mean of 14.3.", "The remaining notes are on the crystal's structure and ground state.", "The crystal's relaxation moved far from the starting structure."]}, "run_times": {"this_property": ["r²SCAN single point with band energies, 11 runs (11 atoms, 192 k-points): from 19 s (bands at 85 k-points) to 1.9 min (bands at 1,560 k-points) on 16 vCPUs, summing to 11 min.", "BoltzTraP2, band interpolation and Boltzmann transport, 4 runs (11 atoms, 8 bands): from 6 s (85 irreducible k-points) to 21 s (1,635 irreducible k-points) on 4 vCPUs (AMD EPYC), summing to 46 s.", "BoltzTraP2, band interpolation and Boltzmann transport (11 atoms, 8 bands, 4,681 irreducible k-points): 59 s on 32 vCPUs (AMD EPYC).", "Together these used 3.4 vCPU-hours."]}}